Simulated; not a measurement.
{"formula": "Lu2TiO5", "space_group": "Pnma", "property": "surface energy and band edges", "of": {"face": "(0 0 1)", "termination": "LuO, with O at 0.83 Å beneath it as cut"}, "method": {"name": "r²SCAN on a slab, with HSE06 for the band edges that are marked so", "program": "dft", "known_error": "In our tests on ten faces, ionisation energies were on average 0.4 eV off in HSE06 and 0.8 in r²SCAN, and up to 1.1 and 1.7 too low (MgO), and seven faces' affinities 0.3 and 0.4 eV off on average, and up to 0.9 and 1.2; the surface energy is untested."}, "notes": ["The band edges are the crystal's own, and leave out the face's states in the gap.", "The cut breaks 10.9 Lu–O (2.28 to 2.31 Å) and 5.4 Ti–O (1.90 Å) bonds per nm², for the two new faces together.", "The slab is bare and stoichiometric. A learned potential (PET-OMat) chose its cut and starting positions, from which r²SCAN relaxed it, with its middle held. A reconstruction may have been missed.", "The remaining notes are on the crystal's structure and ground state.", "In a wide-gap oxide of Ti, V, Nb, Ta, Mo or W, the gap in r²SCAN is typically 0 to 15% below the measured edge of absorption, by our tests."], "caution": "The crystal's structure or ground state is in some doubt; see the notes after the results.", "values": {"surface_energy_J_per_m2": 1.37, "ionisation_energy_eV": 5.67, "electron_affinity_eV": 2.02, "ionisation_energy_hse06_eV": 6.48, "electron_affinity_hse06_eV": 1.38, "gap_at_face_eV": 3.01, "filled_surface_states_above_valence_top_eV": 0.18, "empty_surface_states_below_conduction_bottom_eV": 0.47, "tensile_surface_stress_averaged_over_directions_N_per_m": 2.9, "outer_atoms_move_out_from_slab_middle_A": {"Lu": -0.12, "O": 0.08}}, "structure": {"cell": {"a": 10.167, "b": 3.612, "c": 11.136}, "sites": [["Lu", "4c", 0.1203, 0.25, 0.2249], ["Lu", "4c", 0.1354, 0.25, 0.556], ["Ti", "4c", 0.1692, 0.25, 0.883], ["O", "4c", 0.2246, 0.25, 0.0458], ["O", "4c", 0.2504, 0.25, 0.7295], ["O", "4c", 0.2635, 0.25, 0.3856], ["O", "4c", 0.4947, 0.25, 0.106], ["O", "4c", 0.4991, 0.25, 0.6523]], "relaxed_in": "r²SCAN", "starting_structure": "a calculated one from the Materials Project", "slab": {"atoms": 64, "thickness_A": 22.3, "surface_cell": {"a": 3.61, "b": 10.17, "gamma": 90.0}}}, "ground_state": {"method": "r²SCAN", "program": "dft", "energy_above_hull_meV_per_atom": 0, "magnetic_order": "none"}, "notes_on_the_results": {"notes": ["Another cut of this face gives 1.42 J/m².", "The remaining notes are on the crystal's structure and ground state.", "Only estimates put some other structures of this formula higher, so one may still be lower. They rest partly on a stored DFT result in the DFT code's r²SCAN+rVV10, shifted by a fit to the scale of the DFT code's r²SCAN, and partly on a structure that a learned potential relaxed, and DFT didn't."]}, "run_times": {"this_property": ["The learned potential PET-OMat, first guess at the structure, which DFT may not use (32 atoms): 13 s on 4 vCPUs (Intel Xeon).", "The learned potential PET-OMat, screening and relaxations of candidate slabs, 4 runs: from 2.6 min (at most 128 atoms, 1 face) to 17 min (at most 128 atoms, 15 faces) on 16 vCPUs, summing to 30 min.", "r²SCAN relaxation in a fixed cell, 8 runs (cell with vacuum): from 29 s (32 atoms, 10 k-points, 8 steps) to 5.7 min (192 atoms, 4 k-points, 6 steps) on 16 vCPUs (Intel Xeon), summing to 15 min.", "r²SCAN single point, 8 runs (cell with vacuum): from 24 s (64 atoms, 4 k-points) to 3.1 min (192 atoms, 4 k-points) on 16 vCPUs (Intel Xeon), summing to 9.2 min.", "r²SCAN single point, 7 runs (32 atoms): from 30 s (8 k-points, cell with vacuum) to 84 s (12 k-points, cell with vacuum) on 4 vCPUs (Intel Xeon), summing to 6.7 min.", "r²SCAN single point with band energies, 4 runs (cell with vacuum): from 75 s (64 atoms, 12 k-points, bands at 21 k-points) to 4.8 min (96 atoms, 12 k-points, bands at 21 k-points) on 16 vCPUs, summing to 11 min.", "r²SCAN single point with band energies, 2 runs (32 atoms, bands at 1 k-point): 21 s (12 k-points) and 43 s (24 k-points) on 4 vCPUs (Intel Xeon).", "HSE06 single point with band energies (32 atoms, 12 k-points, bands at 3 k-points): 55 s on 16 vCPUs (Intel Xeon).", "HSE06 single point, 4 runs (cell with vacuum): from 77 s (32 atoms, 8 k-points) to 7.0 min (128 atoms, 2 k-points) on 16 vCPUs (Intel Xeon), summing to 13 min.", "Together these used 21 vCPU-hours.", "These runs were for 4 cuts of its faces together."]}}